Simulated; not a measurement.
{"formula": "Nb2SiC", "space_group": "P6_3/mmc", "property": "plasma frequency and Fermi velocity", "method": {"name": "r²SCAN", "program": "The DFT code and BoltzTraP2 26.3.1", "known_error": "In our tests on 28 metals, its plasma frequencies missed the measured ones by 13% in the median and were mostly too high, most of all in the magnets Fe and FeSn, at 1.7 and 2.6 times the measured."}, "notes": ["BoltzTraP2 interpolated the bands from 400 irreducible k-points. The sums over the Fermi surface are at 300 K, without spin–orbit coupling. The plasma frequency is Drude's, unscreened. All electrons are taken to have one mean free path λ, which isn't calculated. Correlations that make electrons heavier are left out."], "values": {"plasma_frequency_eV": 4.45, "rms_fermi_velocity_1e5_m_per_s": 5.94, "resistivity_times_mean_free_path_1e-16_ohm_m2": 15.6, "lowest_plasma_frequency_eV": 3.84, "highest_plasma_frequency_eV": 5.46, "resistivity_times_mean_free_path_along_best_axis_1e-16_ohm_m2": 10.7, "resistivity_times_mean_free_path_along_worst_axis_1e-16_ohm_m2": 20.1}, "structure": {"cell": {"a": 3.229, "c": 12.333}, "sites": [["Nb", "4f", "1/3", "2/3", 0.597], ["Si", "2c", "1/3", "2/3", 0.25], ["C", "2a", 0, 0, 0]], "relaxed_in": "r²SCAN", "starting_structure": "a calculated one from the Open Quantum Materials Database"}, "ground_state": {"method": "r²SCAN", "program": "dft", "energy_above_hull_meV_per_atom": 65, "magnetic_order": "none"}, "notes_on_the_results": {"notes": ["The plasma frequency is 3.84 eV in the ab plane and 5.46 along c, with a root mean square of 4.45. On their own k-mesh, these sums have 0.30 states per eV and atom at the Fermi level.", "The resistivity times λ is 20.1 × 10⁻¹⁶ Ω m² in the ab plane and 10.7 along c, with a harmonic mean of 15.6."]}, "run_times": {"this_property": ["r²SCAN single point with band energies, 2 runs (8 atoms, 576 k-points): 13 s (bands at 72 k-points) and 17 s (bands at 176 k-points) on 4 vCPUs (AMD EPYC).", "r²SCAN single point with band energies, 3 runs (8 atoms, 576 k-points): from 7 s (bands at 320 k-points) to 8 s (bands at 400 k-points) on 16 vCPUs (AMD EPYC), summing to 23 s.", "BoltzTraP2, band interpolation and Boltzmann transport, 3 runs (8 atoms, 6 bands): from 8 s (72 irreducible k-points) to 8 s (400 irreducible k-points) on 4 vCPUs (AMD EPYC), summing to 24 s.", "Together these used 9.7 vCPU-minutes."]}}